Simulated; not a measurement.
{"material": "amorphous Hf₀.₇Si₀.₃O₂ on 4H-SiC", "family": "amorphous insulators on GaN and silicon carbide", "design": {"channel": "4H-SiC", "host": "Hf", "guest": "Si", "share": 0.3, "nitrogen": 0}, "what": "one cell of amorphous Hf₀.₇Si₀.₃O₂", "formula": "Hf24O68Si10", "method": "Quenched from the melt with the learned potential PET-MAD, which also gave the vibrations, and relaxed with its cell in r²SCAN (our DFT code). The gap with vibrations is from one snapshot, so its difference from the gap at rest is noisy. A gap is at Γ. It passes over one filled level for every 20 anions, and up to as many empty ones that are spread over fewer than ten atoms. The optical permittivity is from r²SCAN in VASP.", "check_against_measurements": {"summary": "Barriers for holes were compared with 18 photoemission values from three groups, mostly of simple oxides on GaN. A change of insulator within one group's values was 0.63 eV off, against 1.03 eV for predicting no change, but among the metal oxides alone it was hardly better than predicting no change. Barriers for electrons failed the same check (1.6 eV off, no better than no change), and oxynitrides, the interface's own dipole and the other properties are unchecked.", "properties": {"barrier for holes": {"bar": "missed, with an error in a change of 0.63 eV, where 0.5 was allowed and predicting no change gives 1.03", "least_change_taken_as_resolved": "0.65 eV"}}, "failed": {"barrier for electrons": "an error in a change of 1.63 eV, against a bar of 0.50 and 1.60 for predicting no change"}}, "known_limit": "Against 12 measured cases on GaN and SiC, ten of this method's conduction edges were within about 0.8 eV, as often high as low. MgO's was about 3 eV too low, and that of an oxide of Al and Ti 1.5 eV too high. So a change in the barrier for electrons between insulators was no better than predicting none.", "caveats": ["By our own rule, a cell is partly crystallised if its cations' strongest Bragg peak is over half a perfect crystal's. Glassy ones have 0.15 to 0.4 of it, and some lie between.", "The hybrid's gaps of these glasses can miss those of real films by about 2 eV either way. Silica's is 9.9 eV against a measured 8.9 (Afanas'ev and Stesmans, 2000), and MgO's barriers on GaN are 2.3 eV for holes and 0.1 for electrons, against a measured 1.2 and 2.8 (Supardan and colleagues, 2019)."], "quench_ps": 13.8, "partly_crystallised": false, "density_g_cm3": 6.567, "optical_permittivity_zz": 3.287, "gap_ev": {"r2scan": 4.978, "hse06": 6.066, "dielectric_dependent_pbe0": 7.304, "dielectric_dependent_pbe0_with_vibrations": 6.899}, "cations": {"Hf": {"anions_around": 6.083, "median_bond_angstrom": 2.089}, "Si": {"anions_around": 4.0, "median_bond_angstrom": 1.633}}, "largest_force_left_ev_angstrom": 0.036, "structure_from_learned_potential": {"lattice_angstrom": [[11.284, 0.0, 0.0], [0.0, 11.284, 0.0], [0.0, 0.0, 11.284]], "sites_fractional": [["O", 0.2673, 0.703, 0.9001], ["O", 0.9058, 0.1788, 0.8479], ["O", 0.6865, 0.1507, 0.0351], ["O", 0.709, 0.602, 0.6937], ["Si", 0.6555, 0.0326, 0.955], ["O", 0.3164, 0.032, 0.7086], ["O", 0.7265, 0.6805, 0.1835], ["O", 0.5715, 0.0979, 0.858], ["O", 0.8713, 0.5067, 0.8371], ["Si", 0.8635, 0.8736, 0.9081], ["Hf", 0.659, 0.4971, 0.8361], ["Hf", 0.2486, 0.1235, 0.0742], ["O", 0.32, 0.3156, 0.6449], ["O", 0.5044, 0.5784, 0.837], ["Hf", 0.886, 0.6369, 0.705], ["O", 0.9159, 0.9578, 0.3059], ["O", 0.1436, 0.9446, 0.3426], ["Hf", 0.379, 0.3698, 0.1805], ["Si", 0.0142, 0.0904, 0.8834], ["O", 0.9716, 0.9638, 0.9356], ["O", 0.7894, 0.3629, 0.2032], ["O", 0.8777, 0.6707, 0.5284], ["O", 0.3533, 0.5517, 0.1731], ["O", 0.4612, 0.7294, 0.0507], ["Hf", 0.1925, 0.1735, 0.6713], ["O", 0.8342, 0.8048, 0.0281], ["Hf", 0.0209, 0.5391, 0.4903], ["Hf", 0.0362, 0.0682, 0.4474], ["O", 0.2419, 0.7436, 0.2478], ["O", 0.7125, 0.0829, 0.2765], ["O", 0.9168, 0.449, 0.6055], ["O", 0.5902, 0.9573, 0.0594], ["O", 0.2598, 0.7822, 0.6873], ["O", 0.4245, 0.9039, 0.8643], ["Si", 0.1846, 0.8087, 0.3644], ["Hf", 0.6653, 0.5107, 0.5431], ["O", 0.4732, 0.1194, 0.368], ["Hf", 0.6483, 0.2493, 0.5701], ["Hf", 0.4901, 0.0042, 0.7153], ["Si", 0.8005, 0.4202, 0.334], ["Si", 0.3622, 0.341, 0.7813], ["O", 0.355, 0.3633, 0.3489], ["Hf", 0.4224, 0.8936, 0.0489], ["O", 0.7947, 0.1724, 0.6147], ["O", 0.4591, 0.4217, 0.0203], ["Si", 0.7868, 0.6723, 0.0574], ["Hf", 0.6396, 0.7015, 0.3326], ["Hf", 0.9028, 0.8245, 0.4291], ["Hf", 0.2155, 0.615, 0.7543], ["O", 0.2904, 0.4562, 0.8406], ["O", 0.7148, 0.5388, 0.3653], ["O", 0.9714, 0.372, 0.0018], ["O", 0.2879, 0.2351, 0.8487], ["O", 0.7023, 0.6174, 0.9582], ["O", 0.0963, 0.1656, 0.9785], ["O", 0.0633, 0.6218, 0.6684], ["O", 0.2157, 0.107, 0.5], ["O", 0.2426, 0.3142, 0.0782], ["O", 0.533, 0.2745, 0.1723], ["O", 0.6984, 0.357, 0.953], ["O", 0.8927, 0.7832, 0.8015], ["O", 0.0863, 0.3044, 0.7626], ["Hf", 0.3414, 0.442, 0.5013], ["Hf", 0.1462, 0.346, 0.923], ["O", 0.3451, 0.5776, 0.636], ["Si", 0.856, 0.0844, 0.2669], ["O", 0.7484, 0.9569, 0.8792], ["O", 0.5262, 0.406, 0.5411], ["O", 0.093, 0.5264, 0.9072], ["O", 0.53, 0.1317, 0.6094], ["O", 0.0732, 0.7273, 0.4106], ["O", 0.7066, 0.3743, 0.6873], ["O", 0.2407, 0.1361, 0.2442], ["O", 0.7373, 0.3445, 0.4408], ["O", 0.9238, 0.1708, 0.3617], ["O", 0.0286, 0.185, 0.5898], ["O", 0.5002, 0.8594, 0.6215], ["O", 0.304, 0.8436, 0.4458], ["O", 0.9338, 0.4661, 0.3564], ["O", 0.3392, 0.6062, 0.4094], ["Hf", 0.4009, 0.7332, 0.5564], ["Hf", 0.5423, 0.2649, 0.9744], ["O", 0.1657, 0.4497, 0.5034], ["O", 0.4231, 0.1338, 0.0449], ["O", 0.4091, 0.9665, 0.2136], ["O", 0.4759, 0.7311, 0.2808], ["Hf", 0.3199, 0.0367, 0.3655], ["O", 0.5011, 0.335, 0.8088], ["Hf", 0.9081, 0.2832, 0.6854], ["Hf", 0.2533, 0.9023, 0.8212], ["Si", 0.355, 0.6561, 0.2739], ["Hf", 0.5502, 0.0991, 0.2136], ["O", 0.1132, 0.0448, 0.7843], ["O", 0.2484, 0.9539, 0.003], ["O", 0.9629, 0.94, 0.539], ["O", 0.731, 0.8265, 0.402], ["Hf", 0.4003, 0.5917, 0.9707], ["O", 0.895, 0.1322, 0.1363], ["O", 0.9097, 0.5917, 0.0575], ["Si", 0.9572, 0.5096, 0.9526], ["Hf", 0.8278, 0.2738, 0.0601], ["O", 0.5597, 0.6494, 0.4988]]}, "structure_after_r2scan": {"lattice_angstrom": [[11.394, 0.291, 0.138], [0.291, 11.163, -0.147], [0.138, -0.147, 11.248]], "sites_fractional": [["O", 0.2702, 0.702, 0.9022], ["O", 0.9059, 0.1886, 0.869], ["O", 0.6886, 0.1469, 0.0224], ["O", 0.7157, 0.6117, 0.6974], ["Si", 0.6568, 0.0263, 0.9475], ["O", 0.3191, 0.0403, 0.7012], ["O", 0.729, 0.6999, 0.1962], ["O", 0.5684, 0.0878, 0.8531], ["O", 0.8773, 0.5057, 0.8424], ["Si", 0.8759, 0.8751, 0.9133], ["Hf", 0.6754, 0.515, 0.8474], ["Hf", 0.249, 0.1221, 0.0881], ["O", 0.3178, 0.3128, 0.6401], ["O", 0.5112, 0.5711, 0.8471], ["Hf", 0.8924, 0.6358, 0.7027], ["O", 0.8985, 0.9285, 0.28], ["O", 0.1298, 0.9443, 0.3386], ["Hf", 0.3842, 0.359, 0.1751], ["Si", 0.018, 0.0953, 0.8916], ["O", 0.9812, 0.9645, 0.9333], ["O", 0.7938, 0.3576, 0.2062], ["O", 0.8882, 0.6763, 0.5307], ["O", 0.3656, 0.5463, 0.175], ["O", 0.4581, 0.723, 0.056], ["Hf", 0.1873, 0.1825, 0.6684], ["O", 0.8399, 0.8217, 0.0391], ["Hf", 0.0263, 0.5365, 0.4848], ["Hf", 0.0313, 0.0792, 0.4503], ["O", 0.2445, 0.7403, 0.245], ["O", 0.7065, 0.072, 0.2622], ["O", 0.9184, 0.4563, 0.607], ["O", 0.583, 0.9577, 0.0498], ["O", 0.2508, 0.783, 0.6867], ["O", 0.426, 0.8984, 0.8487], ["Si", 0.1761, 0.8071, 0.3599], ["Hf", 0.6654, 0.5109, 0.5514], ["O", 0.4621, 0.1001, 0.358], ["Hf", 0.6561, 0.2496, 0.583], ["Hf", 0.491, 0.0029, 0.7026], ["Si", 0.8059, 0.4127, 0.3391], ["Si", 0.3606, 0.3335, 0.7769], ["O", 0.3694, 0.3562, 0.3463], ["Hf", 0.4214, 0.8872, 0.0303], ["O", 0.8027, 0.1778, 0.636], ["O", 0.4501, 0.411, 0.0115], ["Si", 0.7902, 0.6919, 0.0683], ["Hf", 0.639, 0.7052, 0.3472], ["Hf", 0.8972, 0.8279, 0.425], ["Hf", 0.2145, 0.6149, 0.7576], ["O", 0.2925, 0.4555, 0.8394], ["O", 0.7216, 0.5393, 0.3735], ["O", 0.9711, 0.3759, 0.0102], ["O", 0.2824, 0.2343, 0.8435], ["O", 0.7079, 0.6424, 0.9663], ["O", 0.101, 0.1653, 0.9855], ["O", 0.0694, 0.6126, 0.6665], ["O", 0.2109, 0.1049, 0.5003], ["O", 0.2352, 0.3164, 0.0865], ["O", 0.5472, 0.2761, 0.1764], ["O", 0.6969, 0.3633, 0.9544], ["O", 0.9118, 0.7738, 0.8139], ["O", 0.0788, 0.3096, 0.7711], ["Hf", 0.3481, 0.4371, 0.4994], ["Hf", 0.1488, 0.3466, 0.9318], ["O", 0.3442, 0.5755, 0.6368], ["Si", 0.8494, 0.0639, 0.2519], ["O", 0.758, 0.9518, 0.8731], ["O", 0.5319, 0.4027, 0.5504], ["O", 0.0934, 0.5292, 0.9168], ["O", 0.5502, 0.1204, 0.5976], ["O", 0.0712, 0.7235, 0.4047], ["O", 0.7123, 0.3845, 0.6983], ["O", 0.2162, 0.1417, 0.2572], ["O", 0.7437, 0.3417, 0.4499], ["O", 0.9105, 0.1501, 0.3509], ["O", 0.0252, 0.2032, 0.5874], ["O", 0.4882, 0.8588, 0.6045], ["O", 0.2892, 0.8433, 0.4439], ["O", 0.9384, 0.4521, 0.361], ["O", 0.3417, 0.6033, 0.409], ["Hf", 0.3885, 0.7314, 0.5529], ["Hf", 0.5486, 0.264, 0.9615], ["O", 0.1733, 0.4448, 0.4952], ["O", 0.4185, 0.1638, 0.0558], ["O", 0.3782, 0.9797, 0.1839], ["O", 0.4756, 0.7338, 0.2907], ["Hf", 0.308, 0.0309, 0.359], ["O", 0.4979, 0.3112, 0.7952], ["Hf", 0.9054, 0.2998, 0.6994], ["Hf", 0.2535, 0.9156, 0.8104], ["Si", 0.3613, 0.6553, 0.2748], ["Hf", 0.5468, 0.0997, 0.2051], ["O", 0.111, 0.0544, 0.78], ["O", 0.2515, 0.9613, 0.989], ["O", 0.9542, 0.951, 0.5288], ["O", 0.7244, 0.8266, 0.4251], ["Hf", 0.3948, 0.5868, 0.9743], ["O", 0.89, 0.1204, 0.1257], ["O", 0.9089, 0.6016, 0.0655], ["Si", 0.9583, 0.5131, 0.9607], ["Hf", 0.8296, 0.2686, 0.0531], ["O", 0.5542, 0.6448, 0.5052]]}, "run_times": ["r²SCAN and HSE06 on the channel's crystal in our DFT code (8 atoms): 8 s on 16 vCPUs (Intel Xeon).", "melt, quench and vibrations of the glass with PET-MAD, 6 runs (102 atoms): 1,969 to 2,621 s each on 4 vCPUs (AMD EPYC).", "r²SCAN relaxation of the glass in our DFT code, 6 runs (102 atoms): 174 to 953 s each on 16 vCPUs (AMD EPYC, Intel Xeon).", "levels of the glass in our DFT code, once with HSE06 and twice with dielectric-dependent PBE0, 6 runs (102 atoms): 341 to 704 s each on 16 vCPUs (AMD EPYC, Intel Xeon).", "melt and quench of the insulator on the channel with PET-MAD, 10 runs (279 atoms): 894 to 1,581 s each on 16 vCPUs (AMD EPYC, Intel Xeon).", "r²SCAN relaxation of the stack in our DFT code, 10 runs (375 atoms): 176 to 565 s each on 16 vCPUs (AMD EPYC, Intel Xeon)."]}